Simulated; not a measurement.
{"formula": "Ag2CdGeSe4", "space_group": "I-42m", "property": "point defect", "of": {"defect": "Sb on Ge's site"}, "method": {"name": "HSE06 supercell at one k-point, with the atoms held where r²SCAN+rVV10 left them after a search in PBEsol, and corrected for its size", "program": "VASP 6.6.1, with our DFT code for the band gap and the permittivities, and pydefect 0.10.1 for the correction", "known_error": "Twenty donors' levels were 0.13 eV from measured ones on average, but the eight deeper than 0.1 eV were 0.3 off and the worst 1.2."}, "notes": ["Only the nearest neighbours are listed, so longer bonds may be left out.", "The remaining notes are on the crystal's structure and ground state.", "r²SCAN+rVV10 puts Cu's and Ag's filled d levels too high, so such a compound's gap is typically 0.6 to 1.1 eV too narrow, and can close."], "caution": "Some of these results are doubtful; see the notes after them.", "values": {"host_band_gap_eV": 0.88, "stable_charges": [1, 0], "further_charges_may_be_stable": true, "transition_levels": [{"charges": "+1/0", "above_valence_band_eV": null, "below_conduction_band_eV": null}]}, "structure": {"cell": {"a": 5.856, "c": 12.126}, "sites": [["Ag", "4d", 0, 0.5, 0.25], ["Cd", "2a", 0, 0, 0], ["Ge", "2b", 0, 0, 0.5], ["Se", "8i", 0.2286, 0.2286, 0.3812]], "relaxed_in": "r²SCAN+rVV10", "starting_structure": "a calculated one, made by putting other elements into a structure from the Materials Project or the Crystallography Open Database and relaxing it with the learned potential PET-OMat"}, "ground_state": {"method": "r²SCAN+rVV10", "program": "our DFT code", "energy_above_hull_meV_per_atom": 21, "magnetic_order": "none"}, "notes_on_the_results": {"notes": ["Charges from +1 to −1 were calculated, in a supercell of 48 atoms whose images lie 11.1 Å apart. There, at one mean-value k-point, away from Γ, VASP relaxed ten defect structures with PBEsol, and then, with r²SCAN+rVV10, the best at each charge that the defect held. A relaxation stops, often at its first step in the second functional, once it is predicted to gain under 4 meV more in the first or 8 meV in the second, and that gain is counted. One that runs out of steps may have up to 50 meV left. The size correction (after Kumagai and Oba) uses a static permittivity of 10.2 to 11.7 by axis, from our DFT code's perturbation theory with r²SCAN. That functional gives this crystal a direct gap of only 0.32 eV, so the permittivity is a rough one, from a coarse k-mesh that avoids the points of high symmetry.", "VASP then ran HSE06 on three of the defect's structures and on the perfect cell, with the atoms held. Those are the states that were stable in r²SCAN or might become so, and the hybrid hasn't tested any other charge. The valence-band top is the perfect cell's highest level, moved by r²SCAN's step from its k-point to the true top, and the gap of 0.9 eV is HSE06's by our DFT code.", "As the Fermi level rises through the gap, the defect's charge goes from +1 to 0. (+1/0) isn't settled: at a charge of 0, the search for a trapped electron found only one that has at most a quarter of its orbital on any one atom, and whose depth this method can't give. It isn't known whether the defect can turn negative.", "Counting from the valence-band top, the study from r²SCAN+rVV10's energies, in the same gap, has (+1/0) at 0.67 eV.", "At a charge of +1, it has 4 Se at 2.53 Å, where Ge had 4 Se at 2.38 Å.", "These further numbers aren't settled. By HSE06's own states, at +1, 0 and −1, (+1/0) lies 0.00 eV inside the conduction band."]}, "run_times": {"this_property": ["Our DFT code, r²SCAN single point, 2 runs (8 atoms): 10 s (75 k-points) and 18 s (200 k-points) on 4 vCPUs (AMD EPYC).", "Our DFT code, r²SCAN single point with band energies, 3 runs (8 atoms): from 12 s (147 k-points, bands at 3 k-points) to 26 s (147 k-points, bands at 70 k-points) on 4 vCPUs (AMD EPYC), summing to 50 s.", "Our DFT code, HSE06 single point with band energies (8 atoms, 75 k-points, bands at 1 k-point): 52 s on 16 vCPUs (AMD EPYC).", "Our DFT code, HSE06 single point (8 atoms, 75 k-points): 32 s on 16 vCPUs (AMD EPYC).", "Our DFT code, r²SCAN DFPT permittivity and Born charges with their ground state (8 atoms, 75 k-points): 15 min on 4 vCPUs (AMD EPYC).", "Our DFT code, r²SCAN DFPT Γ-point phonons with their ground state (8 atoms, 75 k-points): 15 min on 16 vCPUs (AMD EPYC).", "pydefect, finite-size charge corrections, 17 runs: 2 to 3 s each on 4 vCPUs (AMD EPYC), summing to 41 s.", "Its runs, timed or not, include those on the perfect crystal, and the semilocal search for the defect's structures."]}}